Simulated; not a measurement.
{"formula": "PaCo2Ir", "space_group": "P4/mmm", "property": "electric field gradients and quadrupole couplings", "method": {"name": "r²SCAN", "program": "dft", "known_error": "These runs use the DFT code's usual PAW data, as the ground state did."}, "notes": ["The gradients are for atoms at rest. Vzz is the tensor's principal value of largest size. A coupling is the size of eQVzz/h, for the isotope's tabulated quadrupole moment Q (Stone, IAEA, INDC(NDS)-0833, 2021).", "Spin–orbit coupling is left out, which can move the gradients at and beside Pa and Ir. In our tests it moved some heavy elements' by next to nothing, and Bi's in Bi₂Se₃ by over half.", "The gradients are those of the magnetic state, whose order, uneven filling of the orbitals or slight distortion can give a site a gradient or an asymmetry that the structure's symmetry forbids. Where it makes a site's atoms differ, the largest is given. An NQR line leaves out the hyperfine field of that order, which would split it.", "The remaining notes are on the crystal's structure and ground state.", "Few compounds of Pa have been made, so a missing competing phase is likelier than usual.", "r²SCAN puts the magnetic metals Cr, Fe and Co too low in energy beside many of their compounds, so one that has been made can seem unstable, most of all where that element is among its competing phases.", "A partly filled 5f shell has several states in r²SCAN, and a calculation can end in one that is up to 0.1 eV per atom above the lowest, with another gap and another ranking of the magnetic orders. In our tests, r²SCAN's volumes for metals with moments on uranium, plutonium or americium ran from 6% too small to 15% too large.", "The ground state's moments on protactinium are the spins alone, without the orbital moments that spin–orbit coupling brings. The real moments on protactinium, and their order, may be quite different, and in many such metals they vanish.", "DFT can miss strong correlation in the 5f bands of protactinium, so the real states at the Fermi level may be quite different.", "r²SCAN can give a metal moments that are too large, or that the real one lacks, and can choose the wrong order."], "caution": "Some of these results are doubtful; see the notes after them.", "values": {"sites": {"Pa": {"Vzz_1e21_V_per_m2": null}, "Co": {"Vzz_1e21_V_per_m2": -2.75, "asymmetry": 0.94, "isotope": "59Co", "quadrupole_coupling_size_MHz": 27.9, "highest_NQR_line_MHz": 5.4}, "Ir": {"Vzz_1e21_V_per_m2": -21.0, "asymmetry": 0.0, "Vzz_axis": "along c", "isotope": "191Ir", "quadrupole_coupling_size_MHz": 414, "highest_NQR_line_MHz": 207}}}, "structure": {"cell": {"a": 3.935, "c": 3.861}, "sites": [["Pa", "1a", 0, 0, 0], ["Co", "2e", 0, 0.5, 0.5], ["Ir", "1c", 0.5, 0.5, 0]], "relaxed_in": "r²SCAN", "starting_structure": "a calculated one from the Open Quantum Materials Database"}, "ground_state": {"method": "r²SCAN", "program": "dft", "energy_above_hull_meV_per_atom": 77, "magnetic_order": "ferromagnetic"}, "notes_on_the_results": {"notes": ["In 10²¹ V/m², Vzz comes out as +5.41 (asymmetry 0.00) at Pa. That isn't given as a value, since the f shell may be partly filled, and this calculation can't be relied on for which of its orbitals are filled.", "By Löwdin's projections in the DFT code, Ir's d orbitals hold 7.90 electrons, and dxy + dx²−y² − (dxz + dyz)/2 − dz² is −0.07, with z along the axis of Vzz. These counts move charge from anions to cations, so they compare only between sites with like neighbours, and to about 0.03 electron. A positive imbalance makes Vzz more positive, but uneven p orbitals, which aren't counted, often outweigh it.", "The gradient at Ir is less sure than the known error says.", "At Co, a coarser mesh of k-points may change the gradient by up to a quarter, or by 0.04 × 10²¹ V/m² where it is small.", "Where the asymmetry is near 1, Vzz's sign and axis say little."]}, "run_times": {"this_property": ["r²SCAN single point with electric field gradients (4 atoms, 16,000 k-points, spin-polarised): 62 s on 16 vCPUs (Intel Xeon).", "r²SCAN single point with electric field gradients on a coarser k-mesh as a check (4 atoms, 6,300 k-points, spin-polarised): 1.7 min on 4 vCPUs (Intel Xeon).", "r²SCAN single point (4 atoms, 3,528 k-points, spin-polarised): 2.1 min on 4 vCPUs (Intel Xeon).", "Together these used 32 vCPU-minutes."]}}